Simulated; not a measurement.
{"material": "amorphous Mg₀.₆Ta₀.₄O₁.₆ on 4H-SiC", "family": "amorphous insulators on GaN and silicon carbide", "design": {"channel": "4H-SiC", "host": "Mg", "guest": "Ta", "share": 0.4, "nitrogen": 0}, "what": "one periodic stack of amorphous Mg₀.₆Ta₀.₄O₁.₆ and 4H-SiC(0001), with two interfaces", "formula": "Mg24Ta16C120H24O76Si120", "method": "Quenched from the melt with the learned potential PET-MAD, and partly relaxed in r²SCAN with the channel's inner planes held. The barriers use this stack's line-up, HSE06 edges for the channel, and dielectric-dependent PBE0 edges for the vibrating glass. The channel is two mirrored halves, whose backs are capped with hydrogen and face each other across a gap.", "check_against_measurements": {"summary": "Barriers for holes were compared with 18 photoemission values from three groups, mostly of simple oxides on GaN. A change of insulator within one group's values was 0.63 eV off, against 1.03 eV for predicting no change, but among the metal oxides alone it was hardly better than predicting no change. Barriers for electrons failed the same check (1.6 eV off, no better than no change), and oxynitrides, the interface's own dipole and the other properties are unchecked.", "properties": {"barrier for holes": {"bar": "missed, with an error in a change of 0.63 eV, where 0.5 was allowed and predicting no change gives 1.03", "least_change_taken_as_resolved": "0.65 eV"}}, "failed": {"barrier for electrons": "an error in a change of 1.63 eV, against a bar of 0.50 and 1.60 for predicting no change"}}, "known_limit": "Against 12 measured cases on GaN and SiC, ten of this method's conduction edges were within about 0.8 eV, as often high as low. MgO's was about 3 eV too low, and that of an oxide of Al and Ti 1.5 eV too high. So a change in the barrier for electrons between insulators was no better than predicting none.", "caveats": ["By our own rule, a cell is partly crystallised if its cations' strongest Bragg peak is over half a perfect crystal's. Glassy ones have 0.15 to 0.4 of it, and some lie between.", "The hybrid's gaps of these glasses can miss those of real films by about 2 eV either way. Silica's is 9.9 eV against a measured 8.9 (Afanas'ev and Stesmans, 2000), and MgO's barriers on GaN are 2.3 eV for holes and 0.1 for electrons, against a measured 1.2 and 2.8 (Supardan and colleagues, 2019)."], "why_null": "On GaN, this method put the conduction edge about 3 eV too low for MgO, and 1.5 eV too high for an oxide of Al and Ti, so it gives no barrier for electrons for insulators like those.", "quench_ps": 14.1, "partly_crystallised": false, "strongest_bragg_peak_of_the_cations": 0.357, "barriers_ev": {"electrons": null, "holes": 2.39}, "r2scan_gap_at_one_k_point_ev": 2.881, "largest_force_left_ev_angstrom": 0.08, "structure_from_learned_potential": {"lattice_angstrom": [[9.228, 5.328, 0.0], [-9.228, 5.328, 0.0], [0.0, 0.0, 43.934]], "sites_fractional": [["Si", 0.9997, 0.4979, 0.625], ["Si", 0.1685, 0.8349, 0.6241], ["Si", 0.9987, 0.0031, 0.6237], ["Si", 0.1645, 0.3334, 0.6223], ["Si", 0.3327, 0.6663, 0.6226], ["Si", 0.3303, 0.1646, 0.6228], ["Si", 0.4954, 0.4968, 0.6247], ["Si", 0.6661, 0.833, 0.6219], ["Si", 0.4985, 0.9995, 0.6231], ["Si", 0.6643, 0.3296, 0.6239], ["Si", 0.8324, 0.6652, 0.6259], ["Si", 0.8313, 0.1663, 0.6248], ["C", 0.165, 0.6664, 0.6099], ["C", 0.3328, 0.9999, 0.6092], ["C", 0.1658, 0.1668, 0.6088], ["C", 0.3315, 0.4999, 0.6092], ["C", 0.4989, 0.833, 0.6088], ["C", 0.4977, 0.3318, 0.6095], ["C", 0.6657, 0.6645, 0.6105], ["C", 0.8321, 0.0006, 0.6092], ["C", 0.6657, 0.1643, 0.6093], ["C", 0.833, 0.4995, 0.6108], ["C", 0.9993, 0.8338, 0.6111], ["C", 0.9972, 0.3318, 0.6095], ["Si", 0.166, 0.6664, 0.5666], ["Si", 0.3334, 0.0001, 0.5662], ["Si", 0.1666, 0.1667, 0.5661], ["Si", 0.3331, 0.4999, 0.5663], ["Si", 0.4998, 0.8335, 0.566], ["Si", 0.4995, 0.333, 0.5666], ["Si", 0.6667, 0.6659, 0.5669], ["Si", 0.8332, 0.0005, 0.5663], ["Si", 0.6666, 0.1662, 0.5665], ["Si", 0.8333, 0.5002, 0.5672], ["Si", 0.9996, 0.8331, 0.5671], ["Si", 0.999, 0.333, 0.5665], ["C", 0.1667, 0.5, 0.5522], ["C", 0.3333, 0.8333, 0.5522], ["C", 0.1667, 1.0, 0.5522], ["C", 0.3333, 0.3333, 0.5522], ["C", 0.5, 0.6667, 0.5522], ["C", 0.5, 0.1667, 0.5522], ["C", 0.6667, 0.5, 0.5522], ["C", 0.8333, 0.8333, 0.5522], ["C", 0.6667, 1.0, 0.5522], ["C", 0.8333, 0.3333, 0.5522], ["C", 0.0, 0.6667, 0.5522], ["C", 0.0, 0.1667, 0.5522], ["Si", 0.1667, 0.5, 0.5091], ["Si", 0.3333, 0.8333, 0.5091], ["Si", 0.1667, 1.0, 0.5091], ["Si", 0.3333, 0.3333, 0.5091], ["Si", 0.5, 0.6667, 0.5091], ["Si", 0.5, 0.1667, 0.5091], ["Si", 0.6667, 0.5, 0.5091], ["Si", 0.8333, 0.8333, 0.5091], ["Si", 0.6667, 1.0, 0.5091], ["Si", 0.8333, 0.3333, 0.5091], ["Si", 0.0, 0.6667, 0.5091], ["Si", 0.0, 0.1667, 0.5091], ["C", 0.1667, 0.6667, 0.4948], ["C", 0.3333, 0.0, 0.4948], ["C", 0.1667, 0.1667, 0.4948], ["C", 0.3333, 0.5, 0.4948], ["C", 0.5, 0.8333, 0.4948], ["C", 0.5, 0.3333, 0.4948], ["C", 0.6667, 0.6667, 0.4948], ["C", 0.8333, 0.0, 0.4948], ["C", 0.6667, 0.1667, 0.4948], ["C", 0.8333, 0.5, 0.4948], ["C", 0.0, 0.8333, 0.4948], ["C", 0.0, 0.3333, 0.4948], ["Si", 0.1667, 0.6667, 0.4518], ["Si", 0.3333, 0.0, 0.4518], ["Si", 0.1667, 0.1667, 0.4518], ["Si", 0.3333, 0.5, 0.4518], ["Si", 0.5, 0.8333, 0.4518], ["Si", 0.5, 0.3333, 0.4518], ["Si", 0.6667, 0.6667, 0.4518], ["Si", 0.8333, 0.0, 0.4518], ["Si", 0.6667, 0.1667, 0.4518], ["Si", 0.8333, 0.5, 0.4518], ["Si", 0.0, 0.8333, 0.4518], ["Si", 0.0, 0.3333, 0.4518], ["C", 1.0, 0.5, 0.4376], ["C", 0.1667, 0.8333, 0.4376], ["C", 0.0, 0.0, 0.4376], ["C", 0.1667, 0.3333, 0.4376], ["C", 0.3333, 0.6667, 0.4376], ["C", 0.3333, 0.1667, 0.4376], ["C", 0.5, 0.5, 0.4376], ["C", 0.6667, 0.8333, 0.4376], ["C", 0.5, 1.0, 0.4376], ["C", 0.6667, 0.3333, 0.4376], ["C", 0.8333, 0.6667, 0.4376], ["C", 0.8333, 0.1667, 0.4376], ["Si", 1.0, 0.5, 0.3945], ["Si", 0.1667, 0.8333, 0.3945], ["Si", 0.0, 0.0, 0.3945], ["Si", 0.1667, 0.3333, 0.3945], ["Si", 0.3333, 0.6667, 0.3945], ["Si", 0.3333, 0.1667, 0.3945], ["Si", 0.5, 0.5, 0.3945], ["Si", 0.6667, 0.8333, 0.3945], ["Si", 0.5, 1.0, 0.3945], ["Si", 0.6667, 0.3333, 0.3945], ["Si", 0.8333, 0.6667, 0.3945], ["Si", 0.8333, 0.1667, 0.3945], ["C", 0.1667, 0.6667, 0.3802], ["C", 0.3333, 0.0, 0.3802], ["C", 0.1667, 0.1667, 0.3802], ["C", 0.3333, 0.5, 0.3802], ["C", 0.5, 0.8333, 0.3802], ["C", 0.5, 0.3333, 0.3802], ["C", 0.6667, 0.6667, 0.3802], ["C", 0.8333, 0.0, 0.3802], ["C", 0.6667, 0.1667, 0.3802], ["C", 0.8333, 0.5, 0.3802], ["C", 0.0, 0.8333, 0.3802], ["C", 0.0, 0.3333, 0.3802], ["H", 0.1667, 0.6667, 0.3558], ["H", 0.3333, 0.0, 0.3558], ["H", 0.1667, 0.1667, 0.3558], ["H", 0.3333, 0.5, 0.3558], ["H", 0.5, 0.8333, 0.3558], ["H", 0.5, 0.3333, 0.3558], ["H", 0.6667, 0.6667, 0.3558], ["H", 0.8333, 0.0, 0.3558], ["H", 0.6667, 0.1667, 0.3558], ["H", 0.8333, 0.5, 0.3558], ["H", 0.0, 0.8333, 0.3558], ["H", 0.0, 0.3333, 0.3558], ["Si", 0.0008, 0.5045, 0.9993], ["Si", 0.1673, 0.8386, 0.0001], ["Si", 0.9987, 0.0061, 0.9983], ["Si", 0.1684, 0.3396, 0.0], ["Si", 0.3345, 0.672, 0.0006], ["Si", 0.3303, 0.1713, 0.0002], ["Si", 0.5004, 0.5057, 0.9994], ["Si", 0.6671, 0.8378, 0.9988], ["Si", 0.4986, 0.0032, 0.0022], ["Si", 0.667, 0.3373, 0.0015], ["Si", 0.8333, 0.671, 0.9988], ["Si", 0.8313, 0.1711, 0.9996], ["C", 0.1673, 0.6703, 0.0142], ["C", 0.3331, 0.0049, 0.0149], ["C", 0.1642, 0.1715, 0.0142], ["C", 0.334, 0.5044, 0.0142], ["C", 0.5013, 0.8368, 0.0144], ["C", 0.4994, 0.3386, 0.0139], ["C", 0.667, 0.6712, 0.0134], ["C", 0.8315, 0.0036, 0.0134], ["C", 0.6661, 0.1695, 0.0151], ["C", 0.8346, 0.5051, 0.0141], ["C", 0.9991, 0.8382, 0.0134], ["C", 0.9999, 0.3366, 0.0134], ["Si", 0.1666, 0.6671, 0.0572], ["Si", 0.333, 0.0007, 0.0576], ["Si", 0.1658, 0.1672, 0.0572], ["Si", 0.3334, 0.5005, 0.0574], ["Si", 0.5005, 0.8337, 0.0575], ["Si", 0.4998, 0.3345, 0.0572], ["Si", 0.667, 0.6676, 0.0569], ["Si", 0.833, 0.0004, 0.0568], ["Si", 0.6668, 0.167, 0.0578], ["Si", 0.834, 0.5014, 0.0572], ["Si", 0.9996, 0.8343, 0.0567], ["Si", 0.0, 0.3337, 0.057], ["C", 0.1667, 0.5, 0.0715], ["C", 0.3333, 0.8333, 0.0715], ["C", 0.1667, 1.0, 0.0715], ["C", 0.3333, 0.3333, 0.0715], ["C", 0.5, 0.6667, 0.0715], ["C", 0.5, 0.1667, 0.0715], ["C", 0.6667, 0.5, 0.0715], ["C", 0.8333, 0.8333, 0.0715], ["C", 0.6667, 1.0, 0.0715], ["C", 0.8333, 0.3333, 0.0715], ["C", 0.0, 0.6667, 0.0715], ["C", 0.0, 0.1667, 0.0715], ["Si", 0.1667, 0.5, 0.1146], ["Si", 0.3333, 0.8333, 0.1146], ["Si", 0.1667, 1.0, 0.1146], ["Si", 0.3333, 0.3333, 0.1146], ["Si", 0.5, 0.6667, 0.1146], ["Si", 0.5, 0.1667, 0.1146], ["Si", 0.6667, 0.5, 0.1146], ["Si", 0.8333, 0.8333, 0.1146], ["Si", 0.6667, 1.0, 0.1146], ["Si", 0.8333, 0.3333, 0.1146], ["Si", 0.0, 0.6667, 0.1146], ["Si", 0.0, 0.1667, 0.1146], ["C", 0.1667, 0.6667, 0.129], ["C", 0.3333, 0.0, 0.129], ["C", 0.1667, 0.1667, 0.129], ["C", 0.3333, 0.5, 0.129], ["C", 0.5, 0.8333, 0.129], ["C", 0.5, 0.3333, 0.129], ["C", 0.6667, 0.6667, 0.129], ["C", 0.8333, 0.0, 0.129], ["C", 0.6667, 0.1667, 0.129], ["C", 0.8333, 0.5, 0.129], ["C", 0.0, 0.8333, 0.129], ["C", 0.0, 0.3333, 0.129], ["Si", 0.1667, 0.6667, 0.1719], ["Si", 0.3333, 0.0, 0.1719], ["Si", 0.1667, 0.1667, 0.1719], ["Si", 0.3333, 0.5, 0.1719], ["Si", 0.5, 0.8333, 0.1719], ["Si", 0.5, 0.3333, 0.1719], ["Si", 0.6667, 0.6667, 0.1719], ["Si", 0.8333, 0.0, 0.1719], ["Si", 0.6667, 0.1667, 0.1719], ["Si", 0.8333, 0.5, 0.1719], ["Si", 0.0, 0.8333, 0.1719], ["Si", 0.0, 0.3333, 0.1719], ["C", 1.0, 0.5, 0.1861], ["C", 0.1667, 0.8333, 0.1861], ["C", 0.0, 0.0, 0.1861], ["C", 0.1667, 0.3333, 0.1861], ["C", 0.3333, 0.6667, 0.1861], ["C", 0.3333, 0.1667, 0.1861], ["C", 0.5, 0.5, 0.1861], ["C", 0.6667, 0.8333, 0.1861], ["C", 0.5, 1.0, 0.1861], ["C", 0.6667, 0.3333, 0.1861], ["C", 0.8333, 0.6667, 0.1861], ["C", 0.8333, 0.1667, 0.1861], ["Si", 1.0, 0.5, 0.2292], ["Si", 0.1667, 0.8333, 0.2292], ["Si", 0.0, 0.0, 0.2292], ["Si", 0.1667, 0.3333, 0.2292], ["Si", 0.3333, 0.6667, 0.2292], ["Si", 0.3333, 0.1667, 0.2292], ["Si", 0.5, 0.5, 0.2292], ["Si", 0.6667, 0.8333, 0.2292], ["Si", 0.5, 1.0, 0.2292], ["Si", 0.6667, 0.3333, 0.2292], ["Si", 0.8333, 0.6667, 0.2292], ["Si", 0.8333, 0.1667, 0.2292], ["C", 0.1667, 0.6667, 0.2436], ["C", 0.3333, 0.0, 0.2436], ["C", 0.1667, 0.1667, 0.2436], ["C", 0.3333, 0.5, 0.2436], ["C", 0.5, 0.8333, 0.2436], ["C", 0.5, 0.3333, 0.2436], ["C", 0.6667, 0.6667, 0.2436], ["C", 0.8333, 0.0, 0.2436], ["C", 0.6667, 0.1667, 0.2436], ["C", 0.8333, 0.5, 0.2436], ["C", 0.0, 0.8333, 0.2436], ["C", 0.0, 0.3333, 0.2436], ["H", 0.1667, 0.6667, 0.2679], ["H", 0.3333, 0.0, 0.2679], ["H", 0.1667, 0.1667, 0.2679], ["H", 0.3333, 0.5, 0.2679], ["H", 0.5, 0.8333, 0.2679], ["H", 0.5, 0.3333, 0.2679], ["H", 0.6667, 0.6667, 0.2679], ["H", 0.8333, 0.0, 0.2679], ["H", 0.6667, 0.1667, 0.2679], ["H", 0.8333, 0.5, 0.2679], ["H", 0.0, 0.8333, 0.2679], ["H", 0.0, 0.3333, 0.2679], ["O", 0.6298, 0.4956, 0.709], ["O", 0.4114, 0.4471, 0.8515], ["Mg", 0.7182, 0.3524, 0.7523], ["O", 0.1998, 0.0316, 0.9091], ["Ta", 0.674, 0.2072, 0.9332], ["O", 0.3398, 0.8279, 0.7065], ["O", 0.8276, 0.3441, 0.9101], ["Mg", 0.6889, 0.843, 0.8567], ["O", 0.6539, 0.3121, 0.6602], ["O", 0.1202, 0.6459, 0.7858], ["Ta", 0.3358, 0.4886, 0.931], ["O", 0.1791, 0.5723, 0.7257], ["O", 0.5044, 0.1752, 0.9168], ["O", 0.3234, 0.3167, 0.7101], ["Ta", 0.2329, 0.3551, 0.8204], ["O", 0.7855, 0.5721, 0.7546], ["O", 0.0055, 0.1816, 0.7126], ["O", 0.8044, 0.3171, 0.7179], ["O", 0.9625, 0.7962, 0.7893], ["Mg", 0.6662, 0.1724, 0.6899], ["Mg", 0.8446, 0.419, 0.8683], ["O", 0.363, 0.0362, 0.8633], ["O", 0.9396, 0.5709, 0.8342], ["O", 0.345, 0.8547, 0.9111], ["Mg", 0.147, 0.6589, 0.6863], ["O", 0.3352, 0.3386, 0.9113], ["Mg", 0.461, 0.6859, 0.8011], ["O", 0.8288, 0.9508, 0.8898], ["O", 0.1468, 0.0128, 0.7047], ["Mg", 0.9599, 0.3397, 0.6929], ["O", 0.1714, 0.841, 0.9633], ["Ta", 0.3072, 0.0989, 0.78], ["O", 0.7937, 0.0546, 0.7701], ["O", 0.1378, 0.0874, 0.7618], ["Mg", 0.4221, 0.9295, 0.836], ["O", 0.2699, 0.9328, 0.803], ["Mg", 0.013, 0.3761, 0.9323], ["O", 0.2024, 0.513, 0.908], ["O", 0.1606, 0.3255, 0.6598], ["Ta", 0.2397, 0.7304, 0.751], ["O", 0.4823, 0.4827, 0.661], ["O", 0.0468, 0.7084, 0.9007], ["O", 0.6655, 0.8399, 0.9604], ["Mg", 0.6344, 0.8756, 0.749], ["O", 0.4898, 0.6818, 0.9136], ["Mg", 0.0146, 0.4538, 0.8097], ["O", 0.3437, 0.4823, 0.7908], ["O", 0.6444, 0.7356, 0.7772], ["Ta", 0.8213, 0.6507, 0.7075], ["O", 0.8236, 0.1774, 0.9619], ["Ta", 0.4841, 0.8418, 0.9333], ["Ta", 0.1818, 0.8832, 0.8821], ["Mg", 0.3272, 0.015, 0.9418], ["O", 0.8849, 0.2666, 0.8512], ["O", 0.3093, 0.2164, 0.8112], ["O", 0.4916, 0.9911, 0.6612], ["Ta", 0.3067, 0.9878, 0.6956], ["O", 0.8258, 0.0174, 0.8339], ["O", 0.187, 0.8422, 0.6614], ["Mg", 0.4578, 0.518, 0.7046], ["O", 0.6555, 0.9849, 0.7089], ["O", 0.0405, 0.2743, 0.7975], ["Mg", 0.0062, 0.1666, 0.7587], ["O", 0.3172, 0.1539, 0.661], ["O", 0.5123, 0.7071, 0.7162], ["O", 0.182, 0.3576, 0.9614], ["O", 0.1243, 0.194, 0.8549], ["O", 0.0179, 0.7041, 0.7168], ["Mg", 0.8377, 0.0185, 0.9347], ["O", 0.0549, 0.8743, 0.8501], ["Mg", 0.507, 0.3252, 0.6832], ["O", 0.6657, 0.5878, 0.8933], ["Ta", 0.7949, 0.1433, 0.8074], ["O", 0.3525, 0.6811, 0.9628], ["O", 0.2215, 0.7619, 0.8497], ["O", 0.726, 0.703, 0.8347], ["O", 0.3439, 0.6774, 0.6602], ["O", 0.0018, 0.2019, 0.9123], ["Mg", 0.3887, 0.206, 0.8859], ["O", 0.8389, 0.8282, 0.719], ["Mg", 0.2953, 0.6344, 0.8674], ["O", 0.8291, 0.1666, 0.6624], ["Mg", 0.6068, 0.2756, 0.8135], ["O", 0.6036, 0.0818, 0.8176], ["O", 0.6321, 0.4716, 0.8073], ["Mg", 0.6731, 0.6581, 0.9356], ["O", 0.6331, 0.3511, 0.8581], ["Ta", 0.6087, 0.5163, 0.8545], ["O", 0.4978, 0.5182, 0.9617], ["O", 0.4752, 0.1479, 0.7068], ["Mg", 0.8338, 0.996, 0.6877], ["Mg", 0.1593, 0.1602, 0.9357], ["O", 0.5054, 0.2131, 0.771], ["O", 0.8077, 0.3263, 0.7934], ["Mg", 0.0415, 0.8902, 0.7423], ["Ta", 0.5062, 0.8245, 0.6865], ["O", 0.3143, 0.1656, 0.9639], ["O", 0.0127, 0.496, 0.662], ["O", 0.4211, 0.7889, 0.7673], ["O", 0.6481, 0.0151, 0.918], ["Ta", 0.0765, 0.7584, 0.8204], ["O", 0.9927, 0.0211, 0.9614], ["O", 0.0053, 0.5096, 0.9623], ["O", 0.4836, 0.7745, 0.8427], ["O", 0.4942, 0.9975, 0.9641], ["Ta", 0.1599, 0.1905, 0.6891], ["Ta", 0.7527, 0.6549, 0.7896], ["O", 0.178, 0.4818, 0.8385], ["O", 0.2526, 0.9268, 0.7436], ["O", 0.8362, 0.6679, 0.6636], ["O", 0.6627, 0.8411, 0.6597], ["Ta", 0.9463, 0.1392, 0.8707], ["Mg", 0.0063, 0.6778, 0.9427], ["O", 0.8315, 0.6701, 0.9613], ["O", 0.6692, 0.3266, 0.9647], ["O", 0.9986, 0.0253, 0.6605]]}, "structure_after_r2scan": {"lattice_angstrom": [[9.228, 5.328, 0.0], [-9.228, 5.328, 0.0], [0.0, 0.0, 43.934]], "sites_fractional": [["Si", 0.0012, 0.496, 0.625], ["Si", 0.1697, 0.8323, 0.624], ["Si", 1.0, 0.0002, 0.6235], ["Si", 0.1653, 0.331, 0.6228], ["Si", 0.3345, 0.6641, 0.6228], ["Si", 0.3318, 0.1625, 0.6227], ["Si", 0.4961, 0.494, 0.6246], ["Si", 0.6678, 0.8311, 0.6217], ["Si", 0.4999, 0.9977, 0.6232], ["Si", 0.6657, 0.328, 0.624], ["Si", 0.8331, 0.6629, 0.626], ["Si", 0.8328, 0.1643, 0.6245], ["C", 0.1666, 0.6645, 0.61], ["C", 0.3339, 0.9979, 0.6092], ["C", 0.167, 0.1651, 0.609], ["C", 0.3321, 0.4975, 0.6093], ["C", 0.5005, 0.8316, 0.6089], ["C", 0.4991, 0.3298, 0.6095], ["C", 0.6664, 0.6625, 0.6105], ["C", 0.8336, 0.9987, 0.6092], ["C", 0.6668, 0.1629, 0.6094], ["C", 0.8341, 0.4978, 0.6109], ["C", 0.0003, 0.8314, 0.6112], ["C", 0.9987, 0.3302, 0.6096], ["Si", 0.1662, 0.666, 0.5667], ["Si", 0.3336, 0.9998, 0.5663], ["Si", 0.1668, 0.1665, 0.5662], ["Si", 0.333, 0.4994, 0.5664], ["Si", 0.5, 0.8333, 0.5661], ["Si", 0.4998, 0.3327, 0.5666], ["Si", 0.6667, 0.6654, 0.5669], ["Si", 0.8335, 0.0002, 0.5663], ["Si", 0.6668, 0.1658, 0.5666], ["Si", 0.8336, 0.4998, 0.5673], ["Si", 0.9998, 0.8326, 0.5672], ["Si", 0.9994, 0.3328, 0.5666], ["C", 0.1667, 0.5, 0.5522], ["C", 0.3333, 0.8333, 0.5522], ["C", 0.1667, 1.0, 0.5522], ["C", 0.3333, 0.3333, 0.5522], ["C", 0.5, 0.6667, 0.5522], ["C", 0.5, 0.1667, 0.5522], ["C", 0.6667, 0.5, 0.5522], ["C", 0.8333, 0.8333, 0.5522], ["C", 0.6667, 1.0, 0.5522], ["C", 0.8333, 0.3333, 0.5522], ["C", 0.0, 0.6667, 0.5522], ["C", 0.0, 0.1667, 0.5522], ["Si", 0.1667, 0.5, 0.5091], ["Si", 0.3333, 0.8333, 0.5091], ["Si", 0.1667, 1.0, 0.5091], ["Si", 0.3333, 0.3333, 0.5091], ["Si", 0.5, 0.6667, 0.5091], ["Si", 0.5, 0.1667, 0.5091], ["Si", 0.6667, 0.5, 0.5091], ["Si", 0.8333, 0.8333, 0.5091], ["Si", 0.6667, 1.0, 0.5091], ["Si", 0.8333, 0.3333, 0.5091], ["Si", 0.0, 0.6667, 0.5091], ["Si", 0.0, 0.1667, 0.5091], ["C", 0.1667, 0.6667, 0.4948], ["C", 0.3333, 0.0, 0.4948], ["C", 0.1667, 0.1667, 0.4948], ["C", 0.3333, 0.5, 0.4948], ["C", 0.5, 0.8333, 0.4948], ["C", 0.5, 0.3333, 0.4948], ["C", 0.6667, 0.6667, 0.4948], ["C", 0.8333, 0.0, 0.4948], ["C", 0.6667, 0.1667, 0.4948], ["C", 0.8333, 0.5, 0.4948], ["C", 0.0, 0.8333, 0.4948], ["C", 0.0, 0.3333, 0.4948], ["Si", 0.1667, 0.6667, 0.4518], ["Si", 0.3333, 0.0, 0.4518], ["Si", 0.1667, 0.1667, 0.4518], ["Si", 0.3333, 0.5, 0.4518], ["Si", 0.5, 0.8333, 0.4518], ["Si", 0.5, 0.3333, 0.4518], ["Si", 0.6667, 0.6667, 0.4518], ["Si", 0.8333, 0.0, 0.4518], ["Si", 0.6667, 0.1667, 0.4518], ["Si", 0.8333, 0.5, 0.4518], ["Si", 0.0, 0.8333, 0.4518], ["Si", 0.0, 0.3333, 0.4518], ["C", 1.0, 0.5, 0.4376], ["C", 0.1667, 0.8333, 0.4376], ["C", 0.0, 0.0, 0.4376], ["C", 0.1667, 0.3333, 0.4376], ["C", 0.3333, 0.6667, 0.4376], ["C", 0.3333, 0.1667, 0.4376], ["C", 0.5, 0.5, 0.4376], ["C", 0.6667, 0.8333, 0.4376], ["C", 0.5, 1.0, 0.4376], ["C", 0.6667, 0.3333, 0.4376], ["C", 0.8333, 0.6667, 0.4376], ["C", 0.8333, 0.1667, 0.4376], ["Si", 1.0, 0.5, 0.3945], ["Si", 0.1667, 0.8333, 0.3945], ["Si", 0.0, 0.0, 0.3945], ["Si", 0.1667, 0.3333, 0.3945], ["Si", 0.3333, 0.6667, 0.3945], ["Si", 0.3333, 0.1667, 0.3945], ["Si", 0.5, 0.5, 0.3945], ["Si", 0.6667, 0.8333, 0.3945], ["Si", 0.5, 1.0, 0.3945], ["Si", 0.6667, 0.3333, 0.3945], ["Si", 0.8333, 0.6667, 0.3945], ["Si", 0.8333, 0.1667, 0.3945], ["C", 0.1667, 0.6667, 0.3802], ["C", 0.3333, 0.0, 0.3802], ["C", 0.1667, 0.1667, 0.3802], ["C", 0.3333, 0.5, 0.3802], ["C", 0.5, 0.8333, 0.3802], ["C", 0.5, 0.3333, 0.3802], ["C", 0.6667, 0.6667, 0.3802], ["C", 0.8333, 0.0, 0.3802], ["C", 0.6667, 0.1667, 0.3802], ["C", 0.8333, 0.5, 0.3802], ["C", 0.0, 0.8333, 0.3802], ["C", 0.0, 0.3333, 0.3802], ["H", 0.1667, 0.6667, 0.3558], ["H", 0.3333, 0.0, 0.3558], ["H", 0.1667, 0.1667, 0.3558], ["H", 0.3333, 0.5, 0.3558], ["H", 0.5, 0.8333, 0.3558], ["H", 0.5, 0.3333, 0.3558], ["H", 0.6667, 0.6667, 0.3558], ["H", 0.8333, 0.0, 0.3558], ["H", 0.6667, 0.1667, 0.3558], ["H", 0.8333, 0.5, 0.3558], ["H", 0.0, 0.8333, 0.3558], ["H", 0.0, 0.3333, 0.3558], ["Si", 0.0006, 0.5019, 0.9996], ["Si", 0.1673, 0.8363, 0.9999], ["Si", 0.9982, 0.003, 0.9988], ["Si", 0.1677, 0.337, 0.0008], ["Si", 0.3342, 0.6699, 0.0008], ["Si", 0.3301, 0.1681, 0.0002], ["Si", 0.5002, 0.503, 0.9996], ["Si", 0.6668, 0.8354, 0.9991], ["Si", 0.4991, 0.0018, 0.0018], ["Si", 0.6665, 0.3343, 0.0009], ["Si", 0.8335, 0.6685, 0.9988], ["Si", 0.8314, 0.169, 0.9996], ["C", 0.1672, 0.6685, 0.0142], ["C", 0.3334, 0.0025, 0.0147], ["C", 0.1646, 0.1692, 0.0144], ["C", 0.334, 0.5027, 0.0143], ["C", 0.5012, 0.8354, 0.0144], ["C", 0.4994, 0.3359, 0.0137], ["C", 0.6671, 0.6691, 0.0133], ["C", 0.8314, 0.0017, 0.0136], ["C", 0.6661, 0.1677, 0.0149], ["C", 0.8337, 0.5022, 0.0139], ["C", 0.9994, 0.8359, 0.0135], ["C", 0.9995, 0.3344, 0.0138], ["Si", 0.1666, 0.6668, 0.0571], ["Si", 0.3331, 0.0003, 0.0574], ["Si", 0.1659, 0.1668, 0.0572], ["Si", 0.3334, 0.5002, 0.0574], ["Si", 0.5004, 0.8336, 0.0574], ["Si", 0.4998, 0.3339, 0.057], ["Si", 0.667, 0.6672, 0.0568], ["Si", 0.8328, 0.0, 0.0569], ["Si", 0.6667, 0.1666, 0.0576], ["Si", 0.8336, 0.5007, 0.057], ["Si", 0.9997, 0.8337, 0.0567], ["Si", 0.9997, 0.3332, 0.0571], ["C", 0.1667, 0.5, 0.0715], ["C", 0.3333, 0.8333, 0.0715], ["C", 0.1667, 1.0, 0.0715], ["C", 0.3333, 0.3333, 0.0715], ["C", 0.5, 0.6667, 0.0715], ["C", 0.5, 0.1667, 0.0715], ["C", 0.6667, 0.5, 0.0715], ["C", 0.8333, 0.8333, 0.0715], ["C", 0.6667, 1.0, 0.0715], ["C", 0.8333, 0.3333, 0.0715], ["C", 0.0, 0.6667, 0.0715], ["C", 0.0, 0.1667, 0.0715], ["Si", 0.1667, 0.5, 0.1146], ["Si", 0.3333, 0.8333, 0.1146], ["Si", 0.1667, 1.0, 0.1146], ["Si", 0.3333, 0.3333, 0.1146], ["Si", 0.5, 0.6667, 0.1146], ["Si", 0.5, 0.1667, 0.1146], ["Si", 0.6667, 0.5, 0.1146], ["Si", 0.8333, 0.8333, 0.1146], ["Si", 0.6667, 1.0, 0.1146], ["Si", 0.8333, 0.3333, 0.1146], ["Si", 0.0, 0.6667, 0.1146], ["Si", 0.0, 0.1667, 0.1146], ["C", 0.1667, 0.6667, 0.129], ["C", 0.3333, 0.0, 0.129], ["C", 0.1667, 0.1667, 0.129], ["C", 0.3333, 0.5, 0.129], ["C", 0.5, 0.8333, 0.129], ["C", 0.5, 0.3333, 0.129], ["C", 0.6667, 0.6667, 0.129], ["C", 0.8333, 0.0, 0.129], ["C", 0.6667, 0.1667, 0.129], ["C", 0.8333, 0.5, 0.129], ["C", 0.0, 0.8333, 0.129], ["C", 0.0, 0.3333, 0.129], ["Si", 0.1667, 0.6667, 0.1719], ["Si", 0.3333, 0.0, 0.1719], ["Si", 0.1667, 0.1667, 0.1719], ["Si", 0.3333, 0.5, 0.1719], ["Si", 0.5, 0.8333, 0.1719], ["Si", 0.5, 0.3333, 0.1719], ["Si", 0.6667, 0.6667, 0.1719], ["Si", 0.8333, 0.0, 0.1719], ["Si", 0.6667, 0.1667, 0.1719], ["Si", 0.8333, 0.5, 0.1719], ["Si", 0.0, 0.8333, 0.1719], ["Si", 0.0, 0.3333, 0.1719], ["C", 1.0, 0.5, 0.1861], ["C", 0.1667, 0.8333, 0.1861], ["C", 0.0, 0.0, 0.1861], ["C", 0.1667, 0.3333, 0.1861], ["C", 0.3333, 0.6667, 0.1861], ["C", 0.3333, 0.1667, 0.1861], ["C", 0.5, 0.5, 0.1861], ["C", 0.6667, 0.8333, 0.1861], ["C", 0.5, 1.0, 0.1861], ["C", 0.6667, 0.3333, 0.1861], ["C", 0.8333, 0.6667, 0.1861], ["C", 0.8333, 0.1667, 0.1861], ["Si", 1.0, 0.5, 0.2292], ["Si", 0.1667, 0.8333, 0.2292], ["Si", 0.0, 0.0, 0.2292], ["Si", 0.1667, 0.3333, 0.2292], ["Si", 0.3333, 0.6667, 0.2292], ["Si", 0.3333, 0.1667, 0.2292], ["Si", 0.5, 0.5, 0.2292], ["Si", 0.6667, 0.8333, 0.2292], ["Si", 0.5, 1.0, 0.2292], ["Si", 0.6667, 0.3333, 0.2292], ["Si", 0.8333, 0.6667, 0.2292], ["Si", 0.8333, 0.1667, 0.2292], ["C", 0.1667, 0.6667, 0.2436], ["C", 0.3333, 0.0, 0.2436], ["C", 0.1667, 0.1667, 0.2436], ["C", 0.3333, 0.5, 0.2436], ["C", 0.5, 0.8333, 0.2436], ["C", 0.5, 0.3333, 0.2436], ["C", 0.6667, 0.6667, 0.2436], ["C", 0.8333, 0.0, 0.2436], ["C", 0.6667, 0.1667, 0.2436], ["C", 0.8333, 0.5, 0.2436], ["C", 0.0, 0.8333, 0.2436], ["C", 0.0, 0.3333, 0.2436], ["H", 0.1667, 0.6667, 0.2679], ["H", 0.3333, 0.0, 0.2679], ["H", 0.1667, 0.1667, 0.2679], ["H", 0.3333, 0.5, 0.2679], ["H", 0.5, 0.8333, 0.2679], ["H", 0.5, 0.3333, 0.2679], ["H", 0.6667, 0.6667, 0.2679], ["H", 0.8333, 0.0, 0.2679], ["H", 0.6667, 0.1667, 0.2679], ["H", 0.8333, 0.5, 0.2679], ["H", 0.0, 0.8333, 0.2679], ["H", 0.0, 0.3333, 0.2679], ["O", 0.6282, 0.492, 0.7089], ["O", 0.423, 0.3899, 0.8542], ["Mg", 0.7317, 0.3357, 0.7534], ["O", 0.1922, 0.0155, 0.9088], ["Ta", 0.6663, 0.1992, 0.932], ["O", 0.3461, 0.8221, 0.7065], ["O", 0.8295, 0.3317, 0.9105], ["Mg", 0.6991, 0.8202, 0.8579], ["O", 0.6552, 0.3096, 0.6603], ["O", 0.1401, 0.6269, 0.7864], ["Ta", 0.3304, 0.4806, 0.932], ["O", 0.1925, 0.5652, 0.7253], ["O", 0.5025, 0.1745, 0.9141], ["O", 0.3233, 0.3096, 0.7105], ["Ta", 0.2499, 0.3334, 0.822], ["O", 0.7891, 0.5524, 0.7537], ["O", 0.0082, 0.1693, 0.7131], ["O", 0.8107, 0.3111, 0.717], ["O", 0.9712, 0.77, 0.7894], ["Mg", 0.6694, 0.1692, 0.6893], ["Mg", 0.8776, 0.41, 0.8691], ["O", 0.3609, 0.024, 0.8631], ["O", 0.963, 0.5511, 0.834], ["O", 0.3452, 0.8484, 0.9117], ["Mg", 0.1513, 0.6535, 0.6866], ["O", 0.3249, 0.3277, 0.913], ["Mg", 0.4772, 0.6761, 0.8019], ["O", 0.834, 0.9328, 0.8917], ["O", 0.1532, 0.0056, 0.7053], ["Mg", 0.9652, 0.3324, 0.6917], ["O", 0.1717, 0.8369, 0.9631], ["Ta", 0.3187, 0.0775, 0.7798], ["O", 0.8086, 0.0354, 0.7712], ["O", 0.1476, 0.0681, 0.7626], ["Mg", 0.4324, 0.9169, 0.8381], ["O", 0.2838, 0.9114, 0.8029], ["Mg", 0.0054, 0.3589, 0.9348], ["O", 0.1982, 0.5046, 0.9089], ["O", 0.1594, 0.3195, 0.6606], ["Ta", 0.2559, 0.7201, 0.7515], ["O", 0.4806, 0.4753, 0.6608], ["O", 0.0462, 0.6911, 0.9001], ["O", 0.6632, 0.8364, 0.9606], ["Mg", 0.6541, 0.8587, 0.748], ["O", 0.4876, 0.6734, 0.9132], ["Mg", 0.0348, 0.4339, 0.8102], ["O", 0.3686, 0.4689, 0.7949], ["O", 0.6558, 0.7186, 0.7777], ["Ta", 0.8215, 0.6408, 0.7075], ["O", 0.8249, 0.1739, 0.9619], ["Ta", 0.4862, 0.8348, 0.9333], ["Ta", 0.1845, 0.8683, 0.8826], ["Mg", 0.3284, 0.0108, 0.9411], ["O", 0.9029, 0.2467, 0.8514], ["O", 0.3136, 0.1887, 0.8115], ["O", 0.4943, 0.989, 0.6615], ["Ta", 0.3121, 0.981, 0.6952], ["O", 0.8416, 0.996, 0.8349], ["O", 0.1905, 0.8376, 0.6614], ["Mg", 0.4546, 0.5113, 0.7038], ["O", 0.6614, 0.9802, 0.7092], ["O", 0.0614, 0.2558, 0.7987], ["Mg", 0.0203, 0.1498, 0.7592], ["O", 0.3196, 0.1496, 0.6611], ["O", 0.5208, 0.7025, 0.7155], ["O", 0.1779, 0.3515, 0.9623], ["O", 0.143, 0.1716, 0.8587], ["O", 0.0191, 0.6931, 0.716], ["Mg", 0.8359, 0.0113, 0.9357], ["O", 0.0595, 0.8517, 0.8492], ["Mg", 0.5081, 0.3204, 0.6835], ["O", 0.6682, 0.5696, 0.8943], ["Ta", 0.8082, 0.1217, 0.8087], ["O", 0.3532, 0.6777, 0.963], ["O", 0.2341, 0.7478, 0.8512], ["O", 0.7305, 0.678, 0.8352], ["O", 0.3481, 0.6739, 0.6604], ["O", 0.0025, 0.1897, 0.9128], ["Mg", 0.3521, 0.1924, 0.8822], ["O", 0.8414, 0.818, 0.7206], ["Mg", 0.3056, 0.622, 0.8685], ["O", 0.8311, 0.1622, 0.6621], ["Mg", 0.6275, 0.2584, 0.8142], ["O", 0.618, 0.062, 0.8192], ["O", 0.6441, 0.4491, 0.807], ["Mg", 0.6725, 0.6458, 0.9356], ["O", 0.6768, 0.3471, 0.8571], ["Ta", 0.6262, 0.4918, 0.8558], ["O", 0.4971, 0.5143, 0.9619], ["O", 0.477, 0.1426, 0.7073], ["Mg", 0.8378, 0.9951, 0.687], ["Mg", 0.1581, 0.1504, 0.9367], ["O", 0.5189, 0.191, 0.7725], ["O", 0.8261, 0.3055, 0.7938], ["Mg", 0.0481, 0.8742, 0.7421], ["Ta", 0.5128, 0.8215, 0.6866], ["O", 0.3138, 0.1582, 0.9638], ["O", 0.0155, 0.4932, 0.662], ["O", 0.4368, 0.7762, 0.7674], ["O", 0.6486, 0.0086, 0.9173], ["Ta", 0.0911, 0.7398, 0.8203], ["O", 0.9915, 0.0151, 0.962], ["O", 0.0056, 0.5046, 0.9626], ["O", 0.4945, 0.758, 0.8439], ["O", 0.4972, 0.9977, 0.9634], ["Ta", 0.1624, 0.1815, 0.6891], ["Ta", 0.7602, 0.6327, 0.7897], ["O", 0.1969, 0.4598, 0.8412], ["O", 0.2579, 0.9103, 0.7441], ["O", 0.8355, 0.6637, 0.6636], ["O", 0.6681, 0.8394, 0.6595], ["Ta", 0.9588, 0.1178, 0.8719], ["Mg", 0.0073, 0.6709, 0.9426], ["O", 0.8328, 0.6663, 0.9614], ["O", 0.6663, 0.3203, 0.9639], ["O", 0.0015, 0.0195, 0.6606]]}, "definitions": "The barrier for holes is the channel's valence edge less the insulator's, and that for electrons is the insulator's conduction edge less the channel's. By our own rule, the glass's valence edge passes over one filled level for every 20 anions, which in oxides usually puts it 0.2 to 0.7 eV under the highest, and with nitrogen can put it further. Its conduction edge passes over up to as many empty levels that are spread over fewer than ten atoms.", "run_times": ["r²SCAN and HSE06 on the channel's crystal (8 atoms): 8 s on 16 vCPUs (Intel Xeon).", "melt, quench and vibrations of the glass with PET-MAD, 6 runs (117 atoms): 2,294 to 2,632 s each on 4 vCPUs (AMD EPYC).", "r²SCAN relaxation of the glass in the DFT code, 6 runs (117 atoms): 145 to 915 s each on 16 vCPUs (AMD EPYC, Intel Xeon).", "levels of the glass in the DFT code, once with HSE06 and twice with dielectric-dependent PBE0, 6 runs (117 atoms): 263 to 670 s each on 16 vCPUs (AMD EPYC, Intel Xeon).", "melt and quench of the insulator on the channel with PET-MAD, 10 runs (284 atoms): 1,357 to 2,039 s each on 16 vCPUs (AMD EPYC).", "r²SCAN relaxation of the stack in the DFT code, 10 runs (380 atoms): 236 to 655 s each on 16 vCPUs (Intel Xeon)."]}